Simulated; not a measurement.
{"property": "adsorption energy", "adsorbate": "Si2H6", "adsorbate_name": "disilane", "adsorbate_formula": "H6Si2", "surface": "bare β-Ga₂O₃(010)", "series": ["Adsorption of Si2H6 on bare oxides, changing the oxide", "Adsorption of Si2H6 on β-Ga₂O₃(010), changing how the surface is ended"], "definition": "The energy of the slab with one adsorbate, less those of the relaxed clean slab and the free adsorbate, so that a negative one means binding. It has no zero-point, thermal or spin–orbit term.", "method": "Plane-wave PAW DFT, with a dipole correction and Gaussian smearing of 0.01 eV, extrapolated to none. r²SCAN+rVV10 relaxed the slabs at a cutoff of 570 eV with the Γ point. rev-vdW-DF2, RPBE-D3, HSE06-D3 and ωB97M-V are self-consistent single points on those structures, at 510 eV (570 for ωB97M-V). D3 is the dftd3 library's, with zero damping for RPBE and Becke–Johnson damping for HSE06. The free adsorbate is in a box, at Γ. The DFT code's cutoffs are the middle of a smooth edge, and its single points have its search for lower electronic states. The slab's runs have no spin, and that with the adsorbate was tested for a magnetic state.", "slab": "The slab was cut from the bulk crystal, with 6 planes, of which the lowest 2 are held. Its back is bare and relaxed. Its cell has 48 Ga and 72 O, and one adsorbate on one side, which is 0.73 per nm².", "search": "The learned potential PET-MAD with D3 proposed poses from 80 starts and 48 further moves, and a second search proposed other sites for a product. DFT took a few steps in 12 trials, and went on to relax 5. The search was for the whole molecule, and didn't look for its reactions, whose products may lie much lower. Starts were put in contact, so a barrier may lie between the gas and a structure here.", "known_errors": "Against 25 measured energies of small molecules on bare MgO, TiO₂ and ZnO, r²SCAN+rVV10 passed our check. It missed them by 0.12 eV on average (20% of their mean), always binding too strongly, and changes between like cases by 0.08 eV (23%). The other methods' errors in the energies were 9% in rev-vdW-DF2, 17% in RPBE-D3, 24% in HSE06-D3 and 19% in ωB97M-V. None of those adsorbates had Si, so this case counts as unchecked. In 76 adsorptions of molecules on silicon and, less often, its oxide and nitride, mostly weak ones, the mean differences from our values corrected to CCSD(T) were 8% (0.05 eV) for r²SCAN+rVV10, 10% for rev-vdW-DF2, 12% for ωB97M-V, 15% for RPBE-D3 and 17% for HSE06-D3. In 70 random cases, two searches that were at least as thorough as this one differed by over 0.05 eV in five (by up to 1.2 eV, or about 50%), and in a sixth only one of them found a minimum with the molecule whole. So a lower structure is missed in a few per cent or more. In 25 cases, 1.3 to 2 times the area moved the energy by 0.02 eV on average (1%), and 0.19 at most. In 27 cases on nine crystalline faces, a slab half as thick again moved it by 0.01 eV on average (1%) and 0.08 at most, but on rutile TiO₂(110) the thickness moved it by up to 0.3 eV (12%).", "notes": ["The energies here count from a higher, metastable form."], "adsorption_energy_eV": {"r²SCAN+rVV10": -1.08, "rev-vdW-DF2": -0.88, "RPBE-D3": -0.76, "HSE06-D3": -1.14, "ωB97M-V": -1.05}, "agreement": "The 5 functionals agree on the sign. They span 0.38 eV, or 35% of r²SCAN+rVV10's value.", "lower_product_from_another_start": {"about": "So in r²SCAN+rVV10 the whole adsorbate is at best metastable. The barrier to this wasn't calculated and may be high, and other products may lie lower.", "binding": "It is split into H5Si2 (bonded to the surface's O) and H (bonded to the surface's Ga). Within the adsorbate 1 Si–H bond opened.", "energy_from_the_same_zero_eV": {"r²SCAN+rVV10": -2.73, "rev-vdW-DF2": -2.43, "RPBE-D3": -2.18, "HSE06-D3": -2.77, "ωB97M-V": -2.77}}, "log10_of_the_desorption_rate_per_s": {"about": "Only an estimate, which takes the binding energy for the barrier. Its prefactor of 1e15 per second is assumed, and could be off by two or three powers of ten. Each 0.1 eV of error in the energy is about another, and r²SCAN+rVV10 mostly binds too strongly, so the true rate is probably higher, and may lie outside the range. A reaction may come first.", "150 °C": {"r²SCAN+rVV10": 2, "range_over_the_functionals": [1, 6]}, "300 °C": {"r²SCAN+rVV10": 6, "range_over_the_functionals": [5, 8]}}, "in_r²SCAN+rVV10": {"geometry": {"about": "A bond here is a distance within 0.4 Å of the sum of two covalent radii, or 0.3 Å with H, and a partial one within about 0.7 Å.", "binding": "Its H is near enough to the surface's Ga for a long or partial bond.", "bonds_to_the_surface": {"adsorbate H (which had bonds to 1 Si) to surface Ga (which had bonds to 3 O)": {"ang": [1.88], "bond_index_ICOBI": [0.21]}}, "height_of_its_lowest_Si_over_the_outermost_O_ang": 2.33, "its_most_changed_bonds_free_and_adsorbed_ang": {"Si–H": [[1.485, 1.523], [1.485, 1.523], [1.485, 1.471], [1.485, 1.471]], "Si–Si": [[2.335, 2.335]]}, "largest_move_in_the_slab_but_for_H_ang": {"Ga": 0.23}, "shortest_distance_to_its_periodic_images_ang": 7.77}, "parts_of_the_energy_eV": {"straining_the_slab": 0.17, "straining_the_adsorbate": 0.15, "joining_the_two_in_those_shapes": -1.4}, "rVV10's_term_within_the_whole_eV": -0.31, "bader_charges_e": {"warning": "Some basins in these runs were ill defined or lay off the nuclei, so these charges are less sure than usual.", "net_on_the_adsorbate's_atoms": 0.15, "at_its_closest_bonds_before_and_after": {"adsorbate H (which had bonds to 1 Si)": [-0.68, -0.67], "surface Ga (which had bonds to 3 O)": [1.85, 1.85]}}, "dipole_of_the_free_adsorbate_debye": 0.0, "shift_of_the_vacuum_level_on_adsorption_eV": -0.58, "other_relaxed_structures": [{"binding": "Its H is near enough to the surface's Ga for a long or partial bond.", "closest_bonds": ["adsorbate H (which had bonds to 1 Si) to surface Ga (which had bonds to 3 O), 1.88 Å"], "energy_from_the_same_zero_eV": -0.9}], "structure": {"about": "In Å, from the slab's nearest atom, with z along the outward normal.", "cell_ang": [[11.595, 0.0, 0.0], [-2.913, 11.854, 0.0], [0.0, 0.0, 29.0]], "adsorbate": ["Si 2.56 -0.85 2.56", "H 3.26 -1.58 3.66", "H 3.38 -1.31 1.37", "H 2.73 0.60 2.74", "Si 0.38 -1.67 2.56", "H 0.20 -3.12 2.74", "H -0.44 -1.21 1.37", "H -0.31 -0.94 3.66"], "nearest_atoms_of_the_slab": ["Ga 0.00 0.00 0.00", "Ga 2.93 -2.52 0.00", "O 1.30 -3.10 0.28", "O 1.63 0.58 0.28", "O -1.49 1.01 0.18", "O 4.42 -3.53 0.17", "O -0.09 -1.23 -1.36", "O 3.03 -1.29 -1.36", "O 4.29 1.05 0.25", "O -1.36 -3.57 0.25", "Ga 5.84 0.23 -0.15", "Ga -2.91 -2.75 -0.15", "Ga 0.20 -3.15 -1.22", "Ga 2.73 0.63 -1.22", "O 5.69 -1.17 -1.32", "O -2.76 -1.35 -1.32"]}}, "orbital_levels_from_the_vacuum_eV": {"about": "A thin slab's edges differ from a thick crystal's, and may be those of either face. An empty level within 1.2 eV of the vacuum is left out.", "r²SCAN+rVV10": {"clean_slab_over_the_whole_zone": {"highest_filled": -6.41, "lowest_empty": -4.49}, "free_adsorbate": {"highest_filled": -7.5}, "with_the_adsorbate_on_the_mesh": {"highest_filled": -5.84, "lowest_empty": -3.87, "shares_of_those_on_the_adsorbate": [0.0, 0.02]}}, "HSE06": {"clean_slab_over_the_whole_zone": {"highest_filled": -7.19, "lowest_empty": -4.08}, "free_adsorbate": {"highest_filled": -8.0}, "with_the_adsorbate_on_the_mesh": {"highest_filled": -6.62, "lowest_empty": -3.46, "shares_of_those_on_the_adsorbate": [0.0, 0.03]}}}, "runs_below": "They are those on the slab with its adsorbate, and any that ran out of memory. The references' had like inputs, and are left out with their warnings. The first steps were stopped after six on purpose, which the DFT code can call a failure.", "run_times": ["search for poses with the learned potential PET-MAD-S 1.6.0 and D3 (128 atoms): 1,281 s on 16 vCPUs (AMD EPYC).", "r²SCAN+rVV10 first steps from several poses in the DFT code, 4 runs (128 atoms): 230 to 340 s each on 8 vCPUs (AMD EPYC).", "r²SCAN+rVV10 relaxation, 4 runs (128 atoms): 46 to 436 s each on 8 vCPUs (AMD EPYC, Intel Xeon).", "relaxations with a learned potential, and not DFT (128 atoms): 29 s on one shared H100.", "r²SCAN+rVV10 single point, 3 runs (128 atoms): 108 to 248 s each on 8 vCPUs (AMD EPYC, Intel Xeon).", "rev-vdW-DF2 and RPBE single points, 2 runs (128 atoms): 35 to 42 s each on 8 vCPUs (AMD EPYC).", "HSE06 single point, 2 runs (128 atoms): 422 to 633 s each on 8 vCPUs (AMD EPYC, Intel Xeon).", "ωB97M-V single point (128 atoms): 2,305 s on 8 vCPUs (Intel Xeon).", "run in the DFT code that needed more memory: 3,181 s on 8 vCPUs (Intel Xeon).", "ωB97M-V single point (128 atoms): 858 s on 16 vCPUs (AMD EPYC)."]}